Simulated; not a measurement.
{"formula": "Sc6Pd7Al16", "space_group": "Fm-3m", "property": "electric field gradients and quadrupole couplings", "method": {"name": "r²SCAN", "program": "our DFT code", "known_error": "In our tests on 74 crystals, none a known magnet or with a U, 83 quadrupole couplings lay typically 10% from the measured ones, but small ones can be far off, and in four salts with nearly degenerate d orbitals Fe's Mössbauer splittings were mostly 1.6 to 3 times too large."}, "notes": ["The gradients are for atoms at rest. Vzz is the tensor's principal value of largest size. A coupling is the size of eQVzz/h, for the isotope's tabulated quadrupole moment Q (Stone, IAEA, INDC(NDS)-0833, 2021). A site's number counts its element's sites in the structure's order.", "The gradients are those of the magnetic state, whose order, uneven filling of the orbitals or slight distortion can give a site a gradient or an asymmetry that the structure's symmetry forbids. Where it makes a site's atoms differ, the largest is given. An NQR line leaves out the hyperfine field of that order, which would split it."], "caution": "Some of these results are doubtful; see the notes after them.", "structure": {"cell": {"a": 12.408}, "sites": [["Sc", "24e", 0.308, 0, 0], ["Pd", "4a", 0, 0, 0], ["Pd", "24d", 0, 0.25, 0.25], ["Al", "32f", 0.1202, 0.1202, 0.1202], ["Al", "32f", 0.3327, 0.3327, 0.3327]], "relaxed_in": "r²SCAN", "starting_structure": "a calculated one from the Materials Project"}, "values": {"sites": {"Sc": {"Vzz_1e21_V_per_m2": 2.97, "asymmetry": 0.0, "isotope": "45Sc", "quadrupole_coupling_size_MHz": 15.8, "highest_NQR_line_MHz": 3.38}, "Pd1": {"Vzz_1e21_V_per_m2": 0.0}, "Pd2": {"Vzz_1e21_V_per_m2": -4.36, "asymmetry": 0.82, "isotope": "105Pd", "quadrupole_coupling_size_MHz": 69.6, "highest_NQR_line_MHz": 19.0}, "Al1": {"Vzz_1e21_V_per_m2": -0.2, "asymmetry": 0.0, "Vzz_axis": "along ⟨111⟩ (towards a neighbouring Pd)", "isotope": "27Al", "quadrupole_coupling_size_MHz": 0.72, "highest_NQR_line_MHz": 0.216}, "Al2": {"Vzz_1e21_V_per_m2": 0.89, "asymmetry": 0.0, "Vzz_axis": "along ⟨111⟩", "isotope": "27Al", "quadrupole_coupling_size_MHz": 3.17, "highest_NQR_line_MHz": 0.951}}}, "ground_state": {"method": "r²SCAN", "program": "our DFT code", "energy_above_hull_meV_per_atom": 6, "magnetic_order": "ferromagnetic", "kind_of_order_is_decided_in_this_method": false}, "notes_on_the_results": {"notes": ["By Löwdin's projections, Al1's p orbital along the axis of Vzz holds 0.74 electrons, and the two across it 0.79 each on average; Al2's p orbital along the axis of Vzz holds 0.83 electrons, and the two across it 0.82 each on average. These counts move charge from anions to cations, so they compare only between sites with like neighbours, and to about 0.03 electron. In our tests an imbalance of under 0.2 electron followed the gradient poorly.", "The gradient at Pd2 is what is left of large parts that cancel. In our repeats of gradients over 0.3 × 10²¹ V/m² that passed our other checks, our DFT code's and VASP's sizes differed by over a quarter at 3 of 36 sites of Pd and 12 of 55 of Pt.", "At Sc and Pd2, a coarser mesh of k-points may change the gradient by up to a quarter, or by 0.04 × 10²¹ V/m² where it is small.", "Where the asymmetry is near 1, Vzz's sign and axis say little.", "The remaining notes are on the crystal's structure and ground state.", "The magnetic order is undecided, since the lowest states are too close to rank with confidence. DFT often gives a metal weak moments that the real one lacks, so this one's may not be real."]}, "run_times": {"this_property": ["Our DFT code, r²SCAN single point with electric field gradients, 2 runs (29 atoms, spin-polarised): 33 s (6×6×6 k-mesh) and 50 s (5×5×5 k-mesh) on 16 vCPUs.", "Our DFT code, r²SCAN single point (29 atoms, 6×6×6 k-mesh, spin-polarised): 43 s on 16 vCPUs (AMD EPYC).", "Together these used 34 vCPU-minutes."]}}